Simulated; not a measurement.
{"material": "amorphous SiO₂/largely crystalline HfO₂ with an oxide layer of 75% Tc and 25% Ge", "family": "dipole layers between amorphous silica and largely crystalline hafnia", "design": {"dopant": "Ge", "codopant": "Tc", "share": 75}, "added_cations_1e14_per_cm2": {"Ge": 1.81, "Tc": 5.44}, "method": "Learned potentials made this structure. NEP89 quenched the two films, and PET-MAD relaxed them, and then, with every mass set to 25 u, melted the middle of the stack at 5000 K, held it at 3200 K for 4.5 ps, cooled it to 1400 K in 9 ps and then to 100 K, and relaxed it. r²SCAN at 500 eV (PAW, Γ point, dipole correction) then relaxed it for up to 12 steps, towards 0.12 eV/Å. Atoms tagged 0 stayed where the potentials put them, and those tagged 2 moved as one body. The undoped stacks' and crystalline oxides' values were calculated beforehand in the DFT code, with the same PAW files. A threshold shift is the vacuum step of a blank, which is the same stack with a layer of HfO₂, less this stack's. In trials with Tc alone, no chain of bonds joined the silica to the hafnia in 8 of 11 cells. The shift of such a cell is that of two separate faces with the oxide between them, and not of a bonded gate stack.", "check_against_measurements": "This method missed its check: for six elements, differences between mean shifts were 0.32 V off, where 0.25 was allowed and predicting no change gives 0.44. That supports a large change's direction, and not its size. The other quantities are unchecked. No measured shift was compared for Ge. No measured shift was compared for Tc.", "limits": "There is no silicon channel, gate metal or fixed charge, and the layer was put at the interface by hand. The potentials have no explicit long-range electrostatics. PET-MAD's energies favour large dipoles more than r²SCAN's do, so it probably exaggerates differences between layers. The slab's free faces can set its gap. The melt's height is fixed by an assumed volume for each oxide, which the added thickness mostly repeats.", "note": "This is one small glass. Its step scatters from glass to glass by 0.6 to 1.2 V, depending on the layer, so only the mean of many is a prediction. A state's shares are as the DFT code divides it among the atoms, and another division would give other shares.", "zero_of_the_shifts": "The blank only adds HfO₂ to HfO₂, which should shift nothing, yet its vacuum step lies 0.26 ± 0.05 V from that of the stack with no layer, for an unknown cause. So the zero of these shifts is unsure by about that much, and those from the blank were mostly more negative than the measured ones.", "r2SCAN": {"vacuum_step_hafnia_less_silica_eV": -0.735, "slab_gap_eV": 1.378, "highest_filled_state_shares": {"Si": 0.0, "O": 0.96, "Hf": 0.04, "Ge": 0.0, "Tc": 0.0}, "lowest_empty_state_shares": {"Si": 0.0, "O": 0.46, "Hf": 0.03, "Ge": 0.0, "Tc": 0.51}, "threshold_shift_V": -0.793, "largest_force_left_eV_per_angstrom": 0.113, "dopants": {"Ge": {"effective_coordination_number": 3.91, "oxygen_bond_angstrom": 1.741, "share_of_its_oxygens_on_Si": 0.0, "share_of_its_oxygens_on_Hf": 0.88}, "Tc": {"effective_coordination_number": 3.93, "oxygen_bond_angstrom": 1.728, "share_of_its_oxygens_on_Si": 0.08, "share_of_its_oxygens_on_Hf": 0.36}}, "Si_O_Si_bridges": 46, "oxygens_on_one_Si": 4, "O_O_bonds": 0}, "structure_from_the_learned_potentials": {"cell_angstrom": [10.5, 10.5, 32.0], "elements": "Si O O O O O O O O O Si O Si O O Si Si Si O O O O Si O O O O O Si O O Si O O O Si Si O O O O O O O O Si O Si O O Si Si Si O Si Si Si Si O O Si O O Si O O O Si O O Si O O O Hf Hf Hf O O Hf Hf O O O O Hf O O O Hf O O Hf O O O Hf O O Hf Hf Hf O Hf O O O O Hf O Hf O O O Hf Hf O O O O Hf O Hf O Hf O O O O Hf O O O O O O O Hf O O O O Hf Hf O O O O O O Ge Tc O O O Tc O Tc Tc O O O O Tc O Tc O O O Ge O O O O O O O", "tags": "101111111000101100001001001001001111110001001000101111111000110011000111211211111111222211121212121221211221222221112122212122121222112111211222111111111111111111111111111111111", "positions_angstrom": [[7.088, 3.805, 12.767], [1.604, 3.578, 8.835], [8.996, 1.544, 9.972], [3.048, 3.446, 11.148], [7.329, 5.332, 12.252], [7.976, 9.527, 9.756], [8.342, 10.035, 12.083], [5.424, 4.449, 10.389], [5.63, 9.87, 10.904], [5.848, 6.997, 9.198], [1.526, 3.075, 7.302], [8.261, 9.441, 5.571], [9.542, 2.279, 11.331], [1.726, 1.472, 7.237], [9.538, 6.848, 12.238], [0.233, 7.498, 13.122], [8.939, 3.014, 6.217], [4.393, 4.19, 7.244], [9.164, 0.213, 7.694], [5.529, 4.785, 6.186], [4.712, 1.696, 10.342], [5.599, 0.946, 6.399], [9.341, 0.075, 6.076], [0.12, 9.145, 13.045], [7.541, 5.536, 7.755], [2.897, 3.779, 6.638], [7.663, 6.959, 18.449], [0.413, 10.182, 5.814], [8.28, 0.438, 9.014], [10.441, 7.283, 14.688], [4.138, 5.215, 8.477], [7.196, 8.347, 6.203], [0.255, 3.27, 11.006], [7.06, 7.857, 11.757], [0.244, 9.88, 10.505], [9.981, 10.148, 11.951], [1.614, 9.436, 9.705], [5.513, 8.846, 19.31], [1.435, 9.415, 8.054], [3.192, 10.084, 6.166], [8.231, 4.339, 5.514], [10.24, 1.192, 12.322], [5.116, 2.912, 7.94], [6.744, 0.899, 8.729], [8.326, 6.529, 9.975], [7.1, 5.345, 6.196], [7.702, 2.66, 7.241], [7.386, 6.855, 8.699], [2.904, 10.273, 10.301], [7.171, 6.848, 5.515], [1.632, 3.867, 10.418], [4.834, 5.839, 9.778], [4.671, 3.152, 11.069], [8.279, 2.951, 12.07], [4.488, 0.118, 9.973], [8.08, 6.599, 11.588], [7.164, 9.356, 11.157], [1.708, 10.411, 6.798], [7.702, 8.119, 7.732], [9.097, 1.572, 5.425], [7.865, 3.096, 15.714], [7.237, 3.802, 14.397], [4.488, 10.1, 8.395], [6.295, 1.896, 7.538], [1.833, 7.89, 10.032], [7.671, 8.481, 15.778], [5.653, 8.899, 6.221], [4.717, 10.113, 6.786], [10.487, 3.394, 6.728], [1.455, 5.442, 10.589], [2.242, 6.741, 11.06], [3.847, 6.508, 10.88], [4.715, 5.912, 26.575], [8.68, 5.904, 22.978], [6.364, 8.311, 17.667], [6.154, 9.416, 25.048], [0.316, 2.677, 21.093], [2.37, 7.153, 20.659], [3.158, 5.262, 15.832], [8.039, 0.431, 22.592], [2.192, 0.659, 22.404], [9.722, 4.478, 21.045], [6.428, 2.508, 22.771], [4.797, 7.083, 17.163], [2.274, 5.914, 26.523], [0.904, 2.415, 25.043], [9.966, 9.414, 26.574], [5.039, 0.665, 24.757], [4.748, 7.496, 22.002], [8.533, 4.186, 19.028], [9.934, 7.465, 20.478], [10.288, 7.665, 24.76], [5.425, 9.616, 21.104], [5.04, 7.664, 24.761], [9.379, 2.605, 15.291], [10.29, 4.165, 24.759], [2.612, 7.888, 22.407], [2.274, 2.415, 26.516], [5.595, 9.751, 16.246], [8.82, 4.163, 26.152], [6.157, 2.414, 25.053], [9.749, 8.75, 15.792], [9.966, 5.914, 26.574], [9.605, 7.514, 22.527], [3.54, 9.674, 21.847], [5.04, 4.163, 24.76], [2.315, 0.662, 24.561], [1.565, 1.738, 17.984], [0.905, 5.915, 25.048], [2.274, 9.418, 26.521], [3.567, 4.162, 26.149], [7.525, 2.417, 26.53], [7.568, 4.16, 24.567], [10.082, 8.08, 17.59], [1.012, 5.745, 20.39], [8.288, 0.738, 19.085], [7.567, 0.67, 24.568], [7.01, 1.697, 15.984], [7.566, 7.664, 24.567], [4.715, 9.414, 26.572], [3.568, 0.663, 26.146], [6.906, 2.359, 18.917], [6.154, 5.913, 25.05], [9.468, 2.467, 19.295], [3.569, 7.663, 26.15], [7.524, 9.418, 26.521], [6.331, 9.753, 22.891], [2.317, 4.166, 24.562], [8.91, 2.231, 22.086], [8.819, 7.664, 26.15], [9.968, 2.413, 26.572], [10.288, 0.664, 24.756], [2.417, 9.679, 18.593], [3.602, 2.068, 22.735], [4.715, 2.412, 26.575], [4.647, 3.484, 20.454], [5.055, 4.044, 17.826], [8.058, 4.147, 22.358], [7.525, 5.915, 26.523], [9.163, 9.421, 22.793], [6.065, 5.307, 22.685], [2.317, 7.664, 24.566], [0.904, 9.414, 25.047], [8.82, 0.664, 26.151], [5.621, 3.133, 12.425], [1.247, 9.314, 22.907], [10.118, 10.36, 19.038], [7.615, 10.057, 17.731], [0.557, 4.471, 13.851], [1.726, 2.258, 15.013], [9.333, 7.196, 18.838], [3.11, 6.513, 16.95], [7.537, 10.448, 20.671], [2.236, 7.771, 16.262], [7.245, 7.493, 21.145], [5.941, 6.383, 21.258], [6.414, 10.49, 13.872], [5.155, 2.743, 18.868], [0.528, 3.422, 15.171], [5.167, 1.041, 20.62], [4.256, 1.536, 18.164], [8.806, 10.486, 15.109], [0.931, 2.23, 22.933], [1.124, 0.13, 18.11], [5.169, 6.012, 19.826], [7.031, 10.394, 15.414], [7.248, 4.666, 20.533], [10.024, 5.554, 18.755], [0.906, 6.479, 22.613], [4.974, 2.314, 21.813], [2.289, 5.97, 18.379], [0.676, 10.184, 16.456], [7.976, 3.968, 17.063], [1.365, 1.018, 20.648], [1.706, 7.092, 12.562], [0.728, 4.287, 16.598], [1.732, 3.991, 20.601]]}, "structure_after_r2SCAN": {"cell_angstrom": [10.5, 10.5, 32.0], "elements": "Si O O O O O O O O O Si O Si O O Si Si Si O O O O Si O O O O O Si O O Si O O O Si Si O O O O O O O O Si O Si O O Si Si Si O Si Si Si Si O O Si O O Si O O O Si O O Si O O O Hf Hf Hf O O Hf Hf O O O O Hf O O O Hf O O Hf O O O Hf O O Hf Hf Hf O Hf O O O O Hf O Hf O O O Hf Hf O O O O Hf O Hf O Hf O O O O Hf O O O O O O O Hf O O O O Hf Hf O O O O O O Ge Tc O O O Tc O Tc Tc O O O O Tc O Tc O O O Ge O O O O O O O", "tags": "101111111000101100001001001001001111110001001000101111111000110011000111211211111111222211121212121221211221222221112122212122121222112111211222111111111111111111111111111111111", "positions_angstrom": [[7.122, 3.776, 12.72], [1.604, 3.578, 8.835], [9.041, 1.504, 9.968], [3.083, 3.437, 11.124], [7.368, 5.3, 12.205], [7.978, 9.522, 9.747], [8.37, 9.99, 12.073], [5.467, 4.412, 10.343], [5.639, 9.843, 10.901], [5.848, 6.997, 9.198], [1.526, 3.075, 7.302], [8.261, 9.441, 5.571], [9.583, 2.224, 11.33], [1.726, 1.472, 7.237], [9.577, 6.824, 12.178], [0.269, 7.417, 13.094], [8.939, 3.014, 6.217], [4.393, 4.19, 7.244], [9.164, 0.213, 7.694], [5.529, 4.785, 6.186], [4.715, 1.667, 10.329], [5.599, 0.946, 6.399], [9.341, 0.075, 6.076], [0.068, 9.078, 13.152], [7.541, 5.536, 7.755], [2.897, 3.779, 6.638], [7.81, 6.883, 18.254], [0.413, 10.182, 5.814], [8.28, 0.438, 9.014], [10.516, 7.108, 14.64], [4.138, 5.215, 8.477], [7.196, 8.347, 6.203], [0.305, 3.197, 11.004], [7.082, 7.832, 11.745], [0.299, 9.742, 10.583], [10.004, 10.081, 11.99], [1.644, 9.374, 9.699], [5.619, 8.746, 19.066], [1.435, 9.415, 8.054], [3.192, 10.084, 6.166], [8.231, 4.339, 5.514], [10.269, 1.131, 12.325], [5.116, 2.912, 7.94], [6.744, 0.899, 8.729], [8.345, 6.528, 9.951], [7.1, 5.345, 6.196], [7.702, 2.66, 7.241], [7.386, 6.855, 8.699], [2.916, 10.227, 10.307], [7.171, 6.848, 5.515], [1.654, 3.841, 10.42], [4.86, 5.812, 9.771], [4.7, 3.13, 11.041], [8.318, 2.91, 12.047], [4.493, 0.09, 9.976], [8.105, 6.58, 11.562], [7.177, 9.336, 11.151], [1.708, 10.411, 6.798], [7.702, 8.119, 7.732], [9.097, 1.572, 5.425], [7.943, 3.056, 15.613], [7.264, 3.783, 14.339], [4.488, 10.1, 8.395], [6.295, 1.896, 7.538], [1.928, 7.82, 9.928], [7.798, 8.432, 15.586], [5.653, 8.899, 6.221], [4.717, 10.113, 6.786], [10.487, 3.394, 6.728], [1.458, 5.412, 10.61], [2.282, 6.709, 11.018], [3.882, 6.446, 10.898], [4.794, 5.729, 26.353], [8.832, 5.761, 22.768], [6.487, 8.195, 17.44], [6.233, 9.232, 24.826], [0.384, 2.526, 20.874], [2.51, 6.978, 20.427], [3.296, 5.2, 15.491], [8.095, 0.29, 22.373], [2.234, 0.465, 22.179], [9.792, 4.34, 20.817], [6.475, 2.348, 22.558], [4.976, 6.913, 16.919], [2.352, 5.731, 26.301], [0.982, 2.232, 24.821], [10.045, 9.231, 26.352], [5.118, 0.482, 24.535], [4.825, 7.29, 21.825], [8.655, 4.138, 18.895], [10.043, 7.35, 20.294], [10.367, 7.482, 24.538], [5.488, 9.51, 20.856], [5.119, 7.48, 24.539], [9.448, 2.58, 15.132], [10.368, 3.982, 24.537], [2.711, 7.709, 22.184], [2.352, 2.232, 26.294], [5.699, 9.627, 16.045], [8.898, 3.98, 25.93], [6.236, 2.231, 24.831], [9.854, 8.707, 15.605], [10.045, 5.731, 26.352], [9.732, 7.401, 22.348], [3.603, 9.502, 21.611], [5.118, 3.98, 24.538], [2.394, 0.479, 24.339], [1.614, 1.712, 17.85], [0.983, 5.732, 24.826], [2.352, 9.235, 26.299], [3.646, 3.979, 25.927], [7.603, 2.234, 26.308], [7.646, 3.977, 24.346], [10.204, 8.033, 17.399], [1.105, 5.603, 20.227], [8.348, 0.655, 18.893], [7.646, 0.487, 24.346], [7.097, 1.661, 15.909], [7.645, 7.481, 24.345], [4.793, 9.23, 26.35], [3.646, 0.48, 25.924], [6.95, 2.284, 18.751], [6.232, 5.73, 24.828], [9.526, 2.374, 19.082], [3.647, 7.48, 25.928], [7.603, 9.235, 26.299], [6.382, 9.594, 22.647], [2.396, 3.983, 24.34], [8.964, 2.098, 21.87], [8.897, 7.481, 25.928], [10.046, 2.23, 26.35], [10.367, 0.481, 24.534], [2.513, 9.652, 18.432], [3.639, 1.873, 22.512], [4.794, 2.229, 26.353], [4.713, 3.393, 20.286], [5.133, 3.984, 17.655], [8.143, 4.023, 22.199], [7.603, 5.732, 26.301], [9.226, 9.297, 22.569], [6.204, 5.182, 22.516], [2.395, 7.481, 24.344], [0.983, 9.231, 24.825], [8.898, 0.481, 25.929], [5.653, 3.112, 12.386], [1.297, 9.107, 22.674], [10.173, 10.264, 18.857], [7.692, 10.014, 17.512], [0.704, 4.321, 13.631], [1.79, 2.089, 14.839], [9.481, 7.114, 18.635], [3.276, 6.389, 16.678], [7.585, 10.335, 20.45], [2.411, 7.707, 16.094], [7.331, 7.368, 20.947], [6.047, 6.244, 21.057], [6.506, 10.559, 13.763], [5.213, 2.677, 18.686], [0.637, 3.3, 14.973], [5.212, 0.932, 20.391], [4.297, 1.492, 17.968], [8.891, 10.457, 14.959], [0.983, 2.041, 22.704], [1.205, 0.095, 17.983], [5.293, 5.935, 19.596], [7.126, 10.374, 15.296], [7.313, 4.588, 20.375], [10.173, 5.466, 18.55], [1.021, 6.306, 22.375], [5.012, 2.177, 21.614], [2.502, 5.79, 18.095], [0.755, 10.16, 16.327], [8.076, 3.931, 16.945], [1.428, 0.862, 20.411], [1.744, 7.142, 12.491], [0.895, 4.19, 16.369], [1.808, 3.839, 20.402]]}, "run_times": ["melt and quench of 2 cells with the learned potential PET-MAD, 64 runs (177 atoms): 2,318 to 9,558 s each on 4 vCPUs (AMD EPYC, Intel Xeon).", "r²SCAN relaxation, 124 runs (177 atoms): 171 to 2,116 s each on 16 vCPUs (AMD EPYC, Intel Xeon).", "HSE06 single point, 3 runs (177 atoms): 938 to 993 s each on 16 vCPUs (AMD EPYC)."]}